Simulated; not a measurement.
{"formula": "Ag3AsS3", "space_group": "R3c", "property": "relaxed structure and formation energy", "method": {"name": "r²SCAN", "program": "dft", "known_error": "On compounds other than oxides and halides in our tests, it missed measured formation enthalpies by 0.06 eV per atom and volumes by 1.6% on average. Its competing phases and elements may have used one too. Put on one zero, their energies agreed within 0.13 meV per atom in nine of ten, but about one magnetic run in fifty ended in another state."}, "notes": ["The hull is built from a list of measured and predicted phases of these elements, in the same method. Most of those were relaxed by a learned potential and then loosely by DFT, which in a few left the potential's cell as it was.", "In our tests the cohesive energies of 22 transition metals missed by 0.4 eV per atom on average, and a compound carries its elements' errors in proportion.", "The formation energy is relative to fcc Ag, black As (not its usual form) and orthorhombic S₈.", "r²SCAN puts Cu's and Ag's filled d levels too high, so such a compound's gap is typically 0.6 to 1.1 eV too narrow, and can close."], "caution": "Some of these results are doubtful; see the notes after them.", "values": {"formation_energy_eV_per_atom": -0.166, "energy_above_hull_meV_per_atom": 0, "cohesive_energy_eV_per_atom": 3.07, "band_gap_eV": 1.34, "gap_is_direct": false, "least_direct_gap_eV": 1.87, "density_g_per_cm3": 5.41, "volume_Å3_per_atom": 21.71, "magnetic_order": "none", "dimensions_of_bonding": 3, "is_polar": true, "nearest_neighbours_Å": {"As–S": 2.28, "Ag–S": 2.44}, "neighbours": {"Ag": "3 S (1 at 2.44, 1 at 2.45 and 1 at 2.77 Å, the nearest two 164° apart) [AgS₃, flat, with angles of 97, 100 and 164°]", "As": "3 S at 2.28 Å [AsS₃ trigonal pyramid]", "S": "1 As at 2.28 Å and 3 Ag (1 at 2.44, 1 at 2.45 and 1 at 2.77 Å)"}, "shortest_distances_of_other_pairs_Å": {"Ag–Ag": 3.31}, "lowest_mixture_of_other_formulas": [{"formula": "Ag7AsS6", "space_group": "P2_13", "share_of_atoms": 0.5, "formation_energy_eV_per_atom": -0.151, "structure_is_from": "the Materials Project"}, {"formula": "Ag2AsS2", "space_group": "Pc", "share_of_atoms": 0.357, "formation_energy_eV_per_atom": -0.164, "structure_is_from": "the Materials Project"}, {"formula": "AgAsS2", "space_group": "R-3", "share_of_atoms": 0.143, "formation_energy_eV_per_atom": -0.177, "structure_is_from": "the Materials Project"}], "energy_above_that_mixture_meV_per_atom": -6}, "measured": ["Measured at 300 K: a = 10.825 Å and c = 8.704 Å (Allen, Phase Transitions, 1985; COD 9009993). The relaxed volume is 3.2% larger. In the measured cell, the relaxed fractional coordinates put every atom within 0.19 Å of its measured place.", "The measured enthalpy of formation is −0.165 eV per atom, by high-temperature calorimetry, taken here to be of the form with space group R3c (quoted by Kidari, thesis, 2023).", "The measured optical gap is 2.01 eV, with the transitions taken as indirect, at an unstated temperature, from a Tauc plot, taken here to be of the form with space group R3c (Rudysh et al., Physics and Chemistry of Solid State, 2023).", "The measured hardness is 1.01 GPa, a Vickers hardness, under 0.2 N, on the basal face, by microhardness testing, on a single crystal (Sveshnikova et al., 1971).", "The measured standard entropy is 43.39 J/(K·mol of atoms), at 298 K (assessed by Robie and Hemingway, U.S. Geological Survey Bulletin 2131, 1995).", "The measured highest infrared-active phonon that isn't an LO mode is 364 cm⁻¹, at liquid-nitrogen temperature, by infrared spectroscopy, on a powder in a CsI pellet (Soptrajanov et al., Neues Jahrbuch für Mineralogie, Abhandlungen, 1993).", "The measured static permittivity is 22, along c, with the space-charge layer's share taken off, by capacitance measurements, on a single crystal (Byer and Bobb, Journal of Applied Physics, 1974).", "The measured refractive index is 2.518, for light of 4,620 nm polarised along c (quoted by Durvasula and Murarka, GACIAC HB-84-01, 1984).", "The measured refractive index is 2.732, for light of 4,620 nm polarised in the basal plane (quoted by Durvasula and Murarka, GACIAC HB-84-01, 1984).", "A measured enthalpy of formation is usually for about 298 K, and from the elements in their standard states. It includes zero-point motion and the heat that the compound and its elements take up from 0 K, which a calculated formation energy leaves out.", "Measured: band gap 2.0 eV (approximate).", "Measured: density 5.49 g/cm³ (trigonal).", "Measured: density 5.57 g/cm³ (proustite, 298 K).", "Measured: formation enthalpy -111.3 kJ/mol (powder, 298 K, high-temperature reaction calorimetry).", "Measured: formation enthalpy -121.4 kJ/mol (powder, 298 K, EMF with solid electrolyte).", "Measured: formation enthalpy -111 kJ/mol (by high-temperature calorimetry).", "Measured: smallest direct gap 2.17 eV (optical absorption).", "Measured: volume 20.98 Å³/atom (diffraction).", "Measured: volume 20.83 Å³/atom (35 K, diffraction)."], "structure": {"cell": {"a": 10.733, "c": 9.138}, "sites": [["Ag", "18b", -0.0374, 0.3757, 0], ["As", "6a", 0, 0, 0.3829], ["S", "18b", 0.1159, 0.2155, 0.5026]], "relaxed_in": "r²SCAN", "before_relaxation": {"source": "a calculated one from the Materials Project", "space_group": "R3c", "cell": {"a": 11.652, "c": 8.696}, "sites": [["Ag", "18b", 0.0231, 0.4657, 0], ["As", "6a", 0, 0, 0.4794], ["S", "18b", 0.0641, 0.2036, 0.5888]]}}, "notes_on_the_results": {"notes": ["DFT reaches this structure both by itself and after a learned potential has taken the relaxation's first steps. No distortion of lower symmetry was looked for, except any that an order of spins or orbitals brings, so the crystal may be unstable against one.", "In a separate calculation of its elastic constants at 0 K, a strain lowered the structure's energy, so it came out mechanically unstable. These values are for it undistorted.", "The crystal's relaxation moved far from the starting structure.", "Through its 3 S, Ag shares corners with 6 Ag (Ag–S–Ag 85 to 126°) and 3 As. Through its 3 S, As shares corners with 9 Ag.", "Another structure of this formula, a measured one (COD 9007500) in space group C2/c, lies 5 meV per atom below the crystal, which counts as a tie, and has nearly the same volume.", "The relaxed crystal is itself among the listed phases, one from the Materials Project, and the Materials Project or the COD lists a sample in its space group.", "No moments survive from a start with parallel spins.", "The band gap is indirect, from Γ to the zone-boundary point k = (0.5, 0.5, 0). The least direct gap lies at a point near k = (0, 0, 0.55). Here k is in the reciprocal axes of the conventional cell."]}, "run_times": {"relaxation_and_ground_state": ["The learned potential PET-MAD, first guess at the structure, which DFT may not use (14 atoms): 15 s on 4 vCPUs (Intel Xeon).", "r²SCAN single point, 3 runs (14 atoms): from 18 s (28 k-points, spin-polarised) to 23 s (54 k-points, spin-polarised) on 4 vCPUs (AMD EPYC), summing to 63 s.", "r²SCAN relaxation, 3 runs (14 atoms): from 9 s (3×3×3 k-mesh, 2 steps) to 23 s (3×3×3 k-mesh, 9 steps) on 4 vCPUs (AMD EPYC), summing to 54 s.", "r²SCAN single point with band energies, 2 runs (14 atoms, 54 k-points): 15 s (bands at 15 k-points) and 29 s (bands at 39 k-points) on 4 vCPUs (AMD EPYC).", "Together these used 12 vCPU-minutes."]}}